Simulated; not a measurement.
{"formula": "Ca4PtAu2", "space_group": "R-3m", "property": "plasma frequency and Fermi velocity", "method": {"name": "r²SCAN", "program": "The DFT code and BoltzTraP2 26.3.1", "known_error": "In our tests on 28 metals, its plasma frequencies missed the measured ones by 13% in the median and were mostly too high, most of all in the magnets Fe and FeSn, at 1.7 and 2.6 times the measured."}, "notes": ["BoltzTraP2 interpolated the bands from 290 irreducible k-points. The sums over the Fermi surface are at 300 K, without spin–orbit coupling. The plasma frequency is Drude's, unscreened. All electrons are taken to have one mean free path λ, which isn't calculated. Correlations that make electrons heavier are left out."], "values": {"plasma_frequency_eV": 3.35, "rms_fermi_velocity_1e5_m_per_s": 4.43, "resistivity_times_mean_free_path_1e-16_ohm_m2": 22.3, "lowest_plasma_frequency_eV": 3.34, "highest_plasma_frequency_eV": 3.35, "resistivity_times_mean_free_path_along_best_axis_1e-16_ohm_m2": 20.9, "resistivity_times_mean_free_path_along_worst_axis_1e-16_ohm_m2": 23.0}, "structure": {"cell": {"a": 5.004, "c": 24.967}, "sites": [["Ca", "6c", 0, 0, 0.1224], ["Ca", "6c", 0, 0, 0.3717], ["Pt", "3a", 0, 0, 0], ["Au", "6c", 0, 0, 0.2476]], "relaxed_in": "r²SCAN", "starting_structure": "a calculated one from the Alexandria database"}, "ground_state": {"method": "r²SCAN", "program": "dft", "energy_above_hull_meV_per_atom": 65, "magnetic_order": "none"}, "notes_on_the_results": {"notes": ["The plasma frequency is 3.35 eV in the ab plane and 3.34 along c, with a root mean square of 3.35. On their own k-mesh, these sums have 0.56 states per eV and atom at the Fermi level.", "The resistivity times λ is 23.0 × 10⁻¹⁶ Ω m² in the ab plane and 20.9 along c, with a harmonic mean of 22.3."]}, "run_times": {"this_property": ["r²SCAN single point with band energies, 2 runs (7 atoms, 256 k-points): 21 s (bands at 58 k-points) and 23 s (bands at 132 k-points) on 4 vCPUs (Intel Xeon).", "r²SCAN single point with band energies, 3 runs (7 atoms, 256 k-points): from 6 s (bands at 290 k-points) to 13 s (bands at 320 k-points) on 16 vCPUs, summing to 32 s.", "BoltzTraP2, band interpolation and Boltzmann transport, 3 runs (7 atoms, 4 bands): from 3 s (58 irreducible k-points) to 4 s (290 irreducible k-points) on 4 vCPUs (AMD EPYC), summing to 10 s.", "Together these used 12 vCPU-minutes."]}}